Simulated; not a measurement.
{"formula": "Rb2BaPu2O7", "space_group": "I4/mmm", "property": "magnetic ground state among collinear orders", "method": {"name": "r²SCAN", "program": "dft", "known_error": "On compounds of Ce, Yb and the actinides in our tests, it told rightly whether a magnet has a net moment or is an antiferromagnet in 29 of 41, and gave moments to 30 of 43 that have no magnetic order."}, "notes": ["The moments are spins alone, and a site's is that within a sphere whose radius is about 0.4 of its atom's shortest bond.", "A label such as O1 counts that element's sites, in the structure's order.", "The values with spin–orbit coupling rest on a further run, with no atom moved and the spins started along c. All the others leave it out. A small change in an actinide's spin doesn't show that the coupling matters little.", "A partly filled 5f shell has several states in r²SCAN, and a calculation can end in one that is up to 0.1 eV per atom above the lowest, with another gap and another ranking of the magnetic orders.", "The moments on plutonium are the spins alone, without the orbital moment, which opposes the spin and is usually as large or larger. The real moments on plutonium, and their order, may be quite different, or they may vanish.", "The fillings of the 5f orbitals in these states weren't compared, so some of the difference between them may not be a coupling of the spins.", "r²SCAN puts the filled 5f levels of plutonium too high and the empty ones too low, so the real gap may be much wider than r²SCAN's, as it was by 1.5 to 2 eV in our tests of three dioxides.", "With spin–orbit coupling a gap in r²SCAN is usually too narrow, so it needn't be nearer the real one than the gap without."], "caution": "Some of these results are doubtful; see the notes after them.", "values": {"magnetic_order": "ferrimagnetic", "kind_of_order_is_decided_in_this_method": true, "net_moment_μB_per_formula_unit": 0.0, "site_moments_μB": {"Pu": [2.58, -2.58], "O1": [0.07, -0.07], "O2": [0.07, -0.07]}, "with_spin_orbit": {"sizes_of_spin_moments_μB": {"Pu": 2.49}, "net_spin_moment_μB_per_formula_unit": 0.07}, "without_it_on_the_same_k_points": {"sizes_of_spin_moments_μB": {"Pu": 2.58}, "net_spin_moment_μB_per_formula_unit": 0.0}, "list_of_orders_from_another_structure_or_filling": [{"order": "the ground state's order (spins opposed in none of the Pu–Pu pairs at 4.29 Å, half at 4.35 Å and half at 7.60 Å)", "energy_meV_per_magnetic_atom": -190}, {"order": "spins opposed in all of the Pu–Pu pairs at 4.29 Å, all at 4.35 Å and half at 7.60 Å", "energy_meV_per_magnetic_atom": -126}, {"order": "spins opposed in none of the Pu–Pu pairs at 4.29 Å, all at 4.35 Å and half at 7.60 Å", "energy_meV_per_magnetic_atom": -113}, {"order": "spins opposed in all of the Pu–Pu pairs at 4.29 Å, half at 4.35 Å and half at 7.60 Å", "energy_meV_per_magnetic_atom": -107}, {"order": "parallel spins", "energy_meV_per_magnetic_atom": 0}]}, "structure": {"cell": {"a": 4.351, "c": 22.576}, "sites": [["Rb", "4e", 0, 0, 0.1912], ["Ba", "2a", 0, 0, 0], ["Pu", "4e", 0, 0, 0.4043], ["O", "2b", 0, 0, 0.5], ["O", "4e", 0, 0, 0.3174], ["O", "8g", 0, 0.5, 0.0874]], "relaxed_in": "r²SCAN", "starting_structure": "a calculated one from the Alexandria database"}, "ground_state": {"method": "r²SCAN", "program": "dft", "energy_above_hull_meV_per_atom": 0}, "notes_on_the_results": {"notes": ["By their coarse meshes of k-points, the list's energies can be several meV off.", "Its opposed Pu moments are equal, as in an antiferromagnet, and it counts as ferrimagnetic only because the cell that was calculated lacks the symmetry that relates their sites in the structure that is given. Spins are parallel out to 4.32 Å, and opposed in half of the Pu–Pu pairs at 4.35 Å and in half at 6.13 Å. The pairs that O bridges at over 140° are Pu–O–Pu at 4.32 Å (180°), all parallel; and Pu–O–Pu at 4.35 Å (170°), half opposed.", "This is the lowest state found from 13 collinear starts. The list's distances and energies, per Pu, are from rougher runs with fewer k-points, on the structure to which parallel spins first relaxed. With the two compared states relaxed and with the full k-points, this state lies 25 meV per Pu below parallel spins. The list leaves out further states, from −5.9 up. In the list, the state at 0 is a metal.", "Parallel spins gain 171 meV per Pu on leaving the crystal's symmetry, under which the electrons share a degenerate level's orbitals equally. That comes from filling some of those orbitals rather than others, together with the distortion, and mostly from the filling if the atoms hardly move. The comparison of the orders allows for it.", "Spin–orbit coupling, which the search of orders leaves out, splits an f shell's levels by itself, so the real crystal may gain nothing by distorting.", "In its magnetic order, a distortion shifts atoms by up to 0.03 Å, which is averaged out in the structure that is given.", "The list is from before parallel spins gained 171 meV per Pu, so its differences hold much of that gain, and aren't couplings of the spins."]}}